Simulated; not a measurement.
{"formula": "Ba3PtAu", "space_group": "C2/m", "property": "plasma frequency and Fermi velocity", "method": {"name": "r²SCAN", "program": "The DFT code and BoltzTraP2 26.3.1", "known_error": "In our tests on 28 metals, its plasma frequencies missed the measured ones by 13% in the median and were mostly too high, most of all in the magnets Fe and FeSn, at 1.7 and 2.6 times the measured."}, "notes": ["BoltzTraP2 interpolated the bands from 1214 irreducible k-points. The sums over the Fermi surface are at 300 K, without spin–orbit coupling. The plasma frequency is Drude's, unscreened. All electrons are taken to have one mean free path λ, which isn't calculated. Correlations that make electrons heavier are left out."], "caution": "The crystal's structure or ground state is in some doubt; see the notes after the results.", "values": {"plasma_frequency_eV": 2.68, "rms_fermi_velocity_1e5_m_per_s": 4.0, "resistivity_times_mean_free_path_1e-16_ohm_m2": 29.5, "lowest_plasma_frequency_eV": 2.55, "highest_plasma_frequency_eV": 2.88, "resistivity_times_mean_free_path_along_best_axis_1e-16_ohm_m2": 25.5, "resistivity_times_mean_free_path_along_worst_axis_1e-16_ohm_m2": 33.0}, "structure": {"cell": {"a": 16.782, "b": 5.434, "c": 9.456, "beta": 124.38}, "sites": [["Ba", "4i", 0.0848, 0, 0.4273], ["Ba", "4i", 0.2468, 0, 0.2307], ["Ba", "4i", 0.4144, 0, 0.0904], ["Pt", "4i", 0.1546, 0, 0.8188], ["Au", "4i", 0.3396, 0, 0.6712]], "relaxed_in": "r²SCAN", "starting_structure": "a calculated one from the Alexandria database"}, "ground_state": {"method": "r²SCAN", "program": "dft", "energy_above_hull_meV_per_atom": 44, "magnetic_order": "none"}, "notes_on_the_results": {"notes": ["The plasma frequency is 2.88 eV at 5° from the normal to the bc plane, 2.60 along b and 2.55 at 5° from c, with a root mean square of 2.68. On their own k-mesh, these sums have 0.61 states per eV and atom at the Fermi level.", "The resistivity times λ is 25.5 × 10⁻¹⁶ Ω m² normal to the bc plane, 31.2 along b and 33.0 along c, with a harmonic mean of 29.5.", "The remaining notes are on the crystal's structure and ground state.", "The crystal's relaxation moved far from the starting structure."]}, "run_times": {"this_property": ["r²SCAN single point with band energies, 7 runs (10 atoms, 135 k-points): from 15 s (bands at 164 k-points) to 2.1 min (bands at 1,214 k-points) on 16 vCPUs, summing to 7.2 min.", "BoltzTraP2, band interpolation and Boltzmann transport, 4 runs (10 atoms): from 2 s (6 bands, 64 irreducible k-points) to 7 s (7 bands, 1,214 irreducible k-points) on 4 vCPUs (Intel Xeon), summing to 14 s.", "Together these used 1.9 vCPU-hours."]}}